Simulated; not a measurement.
{"formula": "PdCu2Zn", "space_group": "P4/mmm", "property": "electric field gradients and quadrupole couplings", "method": {"name": "r²SCAN", "program": "our DFT code", "known_error": "In our tests on 74 crystals, 83 quadrupole couplings of various elements lay typically 10% from the measured ones, and within 25% four times in five, though small ones can be far off."}, "notes": ["The gradients are for atoms at rest. Vzz is the tensor's principal value of largest size. A coupling is the size of eQVzz/h, for the isotope's tabulated quadrupole moment Q (Stone, IAEA, INDC(NDS)-0833, 2021).", "The gradient at Pd is what is left of large parts that cancel. In our repeats of gradients over 0.3 × 10²¹ V/m² that passed our other checks, our DFT code's and VASP's sizes differed by over a quarter at 3 of 36 sites of Pd and 12 of 55 of Pt."], "caution": "Some of these results are doubtful; see the notes after them.", "values": {"sites": {"Pd": {"Vzz_1e21_V_per_m2": -4.25, "asymmetry": 0.0, "isotope": "105Pd", "quadrupole_coupling_size_MHz": 67.8, "highest_NQR_line_MHz": 20.3}, "Cu": {"Vzz_1e21_V_per_m2": 3.55, "asymmetry": 0.64, "Vzz_axis": "at right angles to c", "isotope": "63Cu", "quadrupole_coupling_size_MHz": 18.9, "highest_NQR_line_MHz": 10.1}, "Zn": {"Vzz_1e21_V_per_m2": 2.67, "asymmetry": 0.0, "isotope": "67Zn", "quadrupole_coupling_size_MHz": 7.89, "highest_NQR_line_MHz": 2.37}}}, "structure": {"cell": {"a": 3.665, "c": 3.802}, "sites": [["Pd", "1a", 0, 0, 0], ["Cu", "2e", 0, 0.5, 0.5], ["Zn", "1c", 0.5, 0.5, 0]], "relaxed_in": "r²SCAN", "starting_structure": "a calculated one from the Alexandria database"}, "ground_state": {"method": "r²SCAN", "program": "our DFT code", "energy_above_hull_meV_per_atom": 24, "magnetic_order": "none"}, "notes_on_the_results": {"notes": ["By Löwdin's projections, Cu's d orbitals hold 9.81 electrons, and dxy + dx²−y² − (dxz + dyz)/2 − dz² is 0.00, with z along the axis of Vzz. These counts move charge from anions to cations, so they compare only between sites with like neighbours, and to about 0.03 electron. A positive imbalance makes Vzz more positive, but uneven p orbitals, which aren't counted, often outweigh it.", "At Pd and Zn, a coarser mesh of k-points may change the gradient by up to a quarter, or by 0.04 × 10²¹ V/m² where it is small."]}, "run_times": {"this_property": ["Our DFT code, r²SCAN single point with electric field gradients (4 atoms, 19,360 k-points): 19 s on 16 vCPUs (AMD EPYC).", "Our DFT code, r²SCAN single point with electric field gradients (4 atoms, 7,260 k-points): 36 s on 4 vCPUs (AMD EPYC).", "Our DFT code, r²SCAN single point (4 atoms, 3,888 k-points): 22 s on 4 vCPUs (AMD EPYC).", "Together these used 8.9 vCPU-minutes."]}}